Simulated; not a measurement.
{"formula": "Ba2LuTaO6", "space_group": "Fm-3m", "property": "elastic stiffness", "method": {"name": "r²SCAN, from the stresses under strains of about 1% with the atoms relaxed, at 0 K", "program": "dft", "known_error": "In our tests of r²SCAN on semiconductors and insulators without moments, the bulk modulus was typically 6% from the measured one (167 crystals), and the shear modulus 4%, mostly too high (57)."}, "notes": ["The constants are the independent ones, in Voigt's notation.", "The first three moduli are a polycrystal's, as Hill's means of Reuss's and Voigt's bounds, and they give the sound speeds and the Debye temperature. The hydrostatic bulk modulus is a single crystal's, in the limit of zero pressure. The minimum conductivity is Cahill's estimate of what vibrations alone would carry in the same solid fully disordered, at high temperature, and isn't the crystal's.", "An elastically stable crystal can still have unstable vibrations.", "The values leave out spin–orbit coupling.", "The remaining notes are on the crystal's structure and ground state.", "In a wide-gap oxide of Ti, V, Nb, Ta, Mo or W, the gap in r²SCAN is typically 0 to 15% below the measured edge of absorption, by our tests.", "With spin–orbit coupling a gap in r²SCAN is usually too narrow, so it needn't be nearer the real one than the gap without."], "structure": {"cell": {"a": 8.385}, "sites": [["Ba", "8c", 0.25, 0.25, 0.25], ["Lu", "4a", 0, 0, 0], ["Ta", "4b", 0.5, 0.5, 0.5], ["O", "24e", 0.2621, 0, 0]], "relaxed_in": "r²SCAN", "starting_structure": "a calculated one from the Materials Project"}, "values": {"bulk_modulus_GPa": 157, "shear_modulus_GPa": 96.7, "young_modulus_GPa": 241, "poisson_ratio": 0.24, "elastically_stable": true, "elastic_constants_GPa": {"C11": 315, "C12": 78.2, "C44": 84.6}, "density_g_per_cm3": 8.19, "hydrostatic_bulk_modulus_GPa": 157, "bulk_modulus_bounds_GPa": [157, 157], "shear_modulus_bounds_GPa": [95.4, 98.0], "universal_anisotropy_index": 0.14, "bulk_over_shear_modulus": 1.62, "young_moduli_along_x_y_z_GPa": [283, 283, 283], "linear_compressibilities_along_x_y_z_per_TPa": [2.12, 2.12, 2.12], "longitudinal_sound_speed_km_per_s": 5.91, "transverse_sound_speed_km_per_s": 3.44, "mean_sound_speed_km_per_s": 3.81, "debye_temperature_K": 463, "minimum_lattice_thermal_conductivity_W_per_m_K": 1.2}, "ground_state": {"method": "r²SCAN", "program": "dft", "energy_above_hull_meV_per_atom": 0, "magnetic_order": "none"}, "run_times": {"this_property": ["r²SCAN relaxation in a fixed cell for the elastic constants, 2 runs (10 atoms, 5×5×5 k-mesh, 4 steps): 16 to 20 s each on 4 vCPUs (AMD EPYC)."]}}